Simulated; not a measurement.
{"formula": "Sc4GeN2S", "space_group": "P-6m2", "property": "electric field gradients and quadrupole couplings", "method": {"name": "r²SCAN", "program": "dft", "known_error": "In our tests on 74 crystals, 83 quadrupole couplings of various elements lay typically 10% from the measured ones, and within 25% four times in five, though small ones can be far off."}, "notes": ["The gradients are for atoms at rest. Vzz is the tensor's principal value of largest size. A coupling is the size of eQVzz/h, for the isotope's tabulated quadrupole moment Q (Stone, IAEA, INDC(NDS)-0833, 2021). A site's number counts its element's sites in the structure's order."], "caution": "Some of these results are doubtful; see the notes after them.", "structure": {"cell": {"a": 3.304, "c": 12.598}, "sites": [["Sc", "2g", 0, 0, 0.3599], ["Sc", "2h", "1/3", "2/3", 0.1693], ["Ge", "1a", 0, 0, 0], ["N", "2i", "2/3", "1/3", 0.2658], ["S", "1d", "1/3", "2/3", 0.5]], "relaxed_in": "r²SCAN", "starting_structure": "a calculated one from the Open Quantum Materials Database"}, "values": {"sites": {"Sc1": {"Vzz_1e21_V_per_m2": -0.16, "asymmetry": 0.0, "Vzz_axis": "along c", "isotope": "45Sc", "quadrupole_coupling_size_MHz": 0.853, "highest_NQR_line_MHz": 0.183}, "Sc2": {"Vzz_1e21_V_per_m2": 0.17, "asymmetry": 0.0, "Vzz_axis": "along c", "isotope": "45Sc", "quadrupole_coupling_size_MHz": 0.907, "highest_NQR_line_MHz": 0.194}, "Ge": {"Vzz_1e21_V_per_m2": -23.7, "asymmetry": 0.0, "isotope": "73Ge", "quadrupole_coupling_size_MHz": 112, "highest_NQR_line_MHz": 18.7}, "N": {"Vzz_1e21_V_per_m2": 0.14, "asymmetry": 0.0, "isotope": "14N", "quadrupole_coupling_size_MHz": 0.071, "highest_NQR_line_MHz": 0.053}, "S": {"Vzz_1e21_V_per_m2": 3.54, "asymmetry": 0.0, "isotope": "33S", "quadrupole_coupling_size_MHz": 5.95, "highest_NQR_line_MHz": 2.97}}}, "ground_state": {"method": "r²SCAN", "program": "dft", "energy_above_hull_meV_per_atom": 91, "magnetic_order": "none"}, "notes_on_the_results": {"notes": ["At Sc1, a coarser mesh of k-points changes the gradient by 8%.", "At Ge, N and S, a coarser mesh of k-points may change the gradient by up to a quarter, or by 0.04 × 10²¹ V/m² where it is small."]}, "run_times": {"this_property": ["r²SCAN single point with electric field gradients (8 atoms, 4,375 k-points): 15 s on 16 vCPUs (AMD EPYC).", "r²SCAN single point with electric field gradients (8 atoms, 1,805 k-points): 22 s on 4 vCPUs (AMD EPYC).", "Together these used 5.5 vCPU-minutes."]}}